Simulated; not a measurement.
{"formula": "CaCuScSe3", "space_group": "P2_1/m", "property": "elastic stiffness", "method": {"name": "r²SCAN, from the stresses under strains of about 1% with the atoms relaxed, at 0 K", "program": "dft", "known_error": "In our tests of r²SCAN on semiconductors and insulators without moments, the bulk modulus was typically 6% from the measured one (167 crystals), and the shear modulus 4%, mostly too high (57)."}, "notes": ["The constants are the independent ones, in Voigt's notation, with x along a and y in the plane of a and b.", "The first three moduli are a polycrystal's, as Hill's means of Reuss's and Voigt's bounds, and they give the sound speeds and the Debye temperature. The hydrostatic bulk modulus is a single crystal's, in the limit of zero pressure. The minimum conductivity is Cahill's estimate of what vibrations alone would carry in the same solid fully disordered, at high temperature, and isn't the crystal's.", "An elastically stable crystal can still have unstable vibrations.", "The remaining notes are on the crystal's structure and ground state.", "r²SCAN puts Cu's and Ag's filled d levels too high, so such a compound's gap is typically 0.6 to 1.1 eV too narrow, and can close."], "structure": {"cell": {"a": 7.959, "b": 3.889, "c": 8.827, "beta": 103.99}, "sites": [["Ca", "2e", 0.1953, 0.25, 0.2491], ["Cu", "2e", 0.0807, 0.25, 0.5837], ["Sc", "2e", 0.6757, 0.25, 0.1671], ["Se", "2e", 0.0969, 0.25, 0.8627], ["Se", "2e", 0.5664, 0.25, 0.8448], ["Se", "2e", 0.7554, 0.25, 0.4798]], "relaxed_in": "r²SCAN", "starting_structure": "a calculated one from the Alexandria database"}, "values": {"bulk_modulus_GPa": 57.5, "shear_modulus_GPa": 28.5, "young_modulus_GPa": 73.4, "poisson_ratio": 0.29, "elastically_stable": true, "elastic_constants_GPa": {"C11": 76.0, "C12": 29.8, "C13": 51.9, "C22": 131, "C23": 35.7, "C33": 81.2, "C44": 29.2, "C55": 31.2, "C66": 42.3, "C15": -5.4, "C25": -1.5, "C35": 6.6, "C46": 1.3}, "density_g_per_cm3": 4.83, "hydrostatic_bulk_modulus_GPa": 56.9, "bulk_modulus_bounds_GPa": [56.9, 58.1], "shear_modulus_bounds_GPa": [25.1, 31.9], "universal_anisotropy_index": 1.4, "bulk_over_shear_modulus": 2.02, "young_moduli_along_x_y_z_GPa": [39.5, 114, 40.4], "linear_compressibilities_along_x_y_z_per_TPa": [7.8, 4.42, 5.35], "longitudinal_sound_speed_km_per_s": 4.45, "transverse_sound_speed_km_per_s": 2.43, "mean_sound_speed_km_per_s": 2.71, "debye_temperature_K": 288, "minimum_lattice_thermal_conductivity_W_per_m_K": 0.66}, "ground_state": {"method": "r²SCAN", "program": "dft", "energy_above_hull_meV_per_atom": 0, "magnetic_order": "none"}, "run_times": {"this_property": ["r²SCAN relaxation in a fixed cell for the elastic constants, 9 runs (12 atoms, 210 k-points): from 22 s (2 steps) to 49 s (5 steps) on 16 vCPUs (AMD EPYC), summing to 5.0 min."]}}